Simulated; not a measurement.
{"series": "Capture at the (-1/-2) level of B_C in diamond, alone and with a neighbouring defect", "what_changes": "the neighbour", "about": "These values are gathered from the members' own records, and the series may have further members that aren't given here. A pair of members is compared in the methods that have both. The methods disagree on it if two put it in opposite orders, each by more than any stated margin, and it's otherwise too close to tell if one is within that margin. Signs are counted likewise. A percentage is null where the mean size is within the margin. Agreement between methods doesn't show that they're right.", "quantities": [{"quantity": "the level above the valence band, in eV", "methods_and_checks": ["DFT, in supercells of 120 to 224 sites, with the screened hybrid HSE06, r²SCAN with 1/ε∞ of exact exchange (DD-r²SCAN), the middle-range hybrid HISS and plain r²SCAN. Each has its own band edges and its own curves, along the line between the two charges' minima. A small v is a vacancy. HSE06's levels passed their lab check, missing 55 measured ones, mostly in Si, Ge and GaN, by 0.13 eV on average (10% of the gap), while HISS's and r²SCAN's failed it. HSE06's differences within a host missed by 0.14 eV, nearly their own mean size, its only three in oxides were about 0.4 eV too shallow, and no gate oxide or silicon nitride was checked."], "members": [{"member": "B_C–v_C", "note": "Its own record has further notes.", "HSE06": 4.31, "DD-r²SCAN": 4.53, "HISS": 4.87, "r²SCAN": 3.77}, {"member": "B_C–H_i", "note": "Its own record has further notes. It's outside the gap in r²SCAN.", "HSE06": 5.02, "DD-r²SCAN": 5.21, "HISS": 5.58, "r²SCAN": 4.42}, {"member": "B_C–Be_C", "note": "Its own record has further notes.", "HSE06": 3.45, "DD-r²SCAN": 3.46, "HISS": 3.79, "r²SCAN": 2.87}, {"member": "B_C–B_C", "note": "Its own record has further notes.", "HSE06": 2.74, "DD-r²SCAN": 2.9, "HISS": 3.14, "r²SCAN": 2.27}, {"member": "B_C–C_i", "note": "Its own record has further notes. It's outside the gap in r²SCAN.", "HSE06": 5.08, "DD-r²SCAN": 5.33, "HISS": 5.69, "r²SCAN": 4.51}, {"member": "B_C–O_C", "note": "Its own record has further notes. It's outside the gap in r²SCAN.", "HSE06": 4.99, "DD-r²SCAN": 5.21, "HISS": 5.56, "r²SCAN": 4.41}, {"member": "B_C–Mg_C", "note": "Its own record has further notes.", "HSE06": 4.09, "DD-r²SCAN": 4.12, "HISS": 4.45, "r²SCAN": 3.49}, {"member": "Al_C–B_C", "note": "Its own record has further notes.", "HSE06": 4.11, "DD-r²SCAN": 4.29, "HISS": 4.56, "r²SCAN": 3.62}], "agreement": {"margin": 0.03, "all methods": {"on_each_member's_sign": {"agree": 8, "disagree": 0}, "on_each_pair's_order": {"agree": 26, "disagree": 0, "too_close_to_tell": 2}}, "DD-r²SCAN against HSE06": {"on_each_member's_sign": {"agree": 8, "disagree": 0}, "on_each_pair's_order": {"agree": 26, "disagree": 0, "too_close_to_tell": 2}, "mean_difference": 0.158, "mean_absolute_difference_as_percent_of_the_mean_size": 3.7, "mean_absolute_difference_in_changes_between_members_as_percent_of_their_mean_size": 10.4}, "HISS against HSE06": {"on_each_member's_sign": {"agree": 8, "disagree": 0}, "on_each_pair's_order": {"agree": 26, "disagree": 0, "too_close_to_tell": 2}, "mean_difference": 0.481, "mean_absolute_difference_as_percent_of_the_mean_size": 11.4, "mean_absolute_difference_in_changes_between_members_as_percent_of_their_mean_size": 13.0}, "r²SCAN against HSE06": {"on_each_member's_sign": {"agree": 8, "disagree": 0}, "on_each_pair's_order": {"agree": 26, "disagree": 0, "too_close_to_tell": 2}, "mean_difference": -0.554, "mean_absolute_difference_as_percent_of_the_mean_size": 13.1, "mean_absolute_difference_in_changes_between_members_as_percent_of_their_mean_size": 5.9}}}, {"quantity": "the mean of the two charges' relaxation energies, in eV", "methods_and_checks": ["DFT, in supercells of 120 to 224 sites, with the screened hybrid HSE06, r²SCAN with 1/ε∞ of exact exchange (DD-r²SCAN), the middle-range hybrid HISS and plain r²SCAN. Each has its own band edges and its own curves, along the line between the two charges' minima. A small v is a vacancy. These missed their lab check: 20 in HSE06, mostly in GaN, were too large by 0.17 eV on average (53% of their mean), as an offset and not a factor, though changes within a host were good to 28%."], "members": [{"member": "B_C–v_C", "note": "Its own record has further notes.", "HISS": 0.19, "r²SCAN": 0.16}, {"member": "B_C–H_i", "note": "Its own record has further notes.", "HSE06": 0.16, "DD-r²SCAN": 0.16, "HISS": 0.19, "r²SCAN": 0.13}, {"member": "B_C–Be_C", "note": "Its own record has further notes.", "HSE06": 0.56, "DD-r²SCAN": 0.58, "HISS": 0.65, "r²SCAN": 0.51}, {"member": "B_C–B_C", "note": "Its own record has further notes.", "HSE06": 0.43, "DD-r²SCAN": 0.45, "HISS": 0.49}, {"member": "B_C–C_i", "note": "Its own record has further notes.", "HSE06": 0.06, "DD-r²SCAN": 0.06, "HISS": 0.06, "r²SCAN": 0.05}, {"member": "B_C–O_C", "note": "Its own record has further notes. In HSE06 and r²SCAN B_C–O_C(-2) changes its electronic state on the way to the conduction band, probably as its remaining hole hops to the carrier's atom.", "DD-r²SCAN": 0.24, "HISS": 0.3}, {"member": "B_C–Mg_C", "note": "Its own record has further notes.", "HSE06": 0.22, "DD-r²SCAN": 0.24, "HISS": 0.27}, {"member": "Al_C–B_C", "note": "Its own record has further notes.", "HSE06": 0.27, "DD-r²SCAN": 0.28, "HISS": 0.29, "r²SCAN": 0.26}]}, {"quantity": "the classical barrier to capturing an electron, in eV, where the level is in the gap and the curves give one under 2.5", "methods_and_checks": ["DFT, in supercells of 120 to 224 sites, with the screened hybrid HSE06, r²SCAN with 1/ε∞ of exact exchange (DD-r²SCAN), the middle-range hybrid HISS and plain r²SCAN. Each has its own band edges and its own curves, along the line between the two charges' minima. A small v is a vacancy. These missed their lab check: half of 16 in HSE06 were 0.12 to 2.3 eV where the measured activation energy is under 0.09, so a high one doesn't show that the real capture is slow."], "members": [{"member": "B_C–v_C", "note": "Its own record has further notes. HSE06's, DD-r²SCAN's, HISS's and r²SCAN's rest on an extended curve."}, {"member": "B_C–H_i", "note": "Its own record has further notes.", "HSE06": 0.02, "DD-r²SCAN": 0.06, "HISS": 0.08}, {"member": "B_C–Be_C", "note": "Its own record has further notes. HISS's rests on an extended curve."}, {"member": "B_C–B_C", "note": "Its own record has further notes. HSE06's is over 2.5."}, {"member": "B_C–C_i", "note": "Its own record has further notes."}, {"member": "B_C–O_C", "note": "Its own record has further notes. HSE06's and HISS's rest on an extended curve. In HSE06 B_C–O_C(-2) changes its electronic state on the way to the conduction band, probably as its remaining hole hops to the carrier's atom.", "HSE06": 0.03, "HISS": 0.03}, {"member": "B_C–Mg_C", "note": "Its own record has further notes. HSE06's is not found, as the level stops moving."}, {"member": "Al_C–B_C", "note": "Its own record has further notes."}]}]}